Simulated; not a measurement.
{"formula": "C2H6N8O3", "space_group": "P-1", "property": "relaxed structure and formation energy", "method": {"name": "r²SCAN+rVV10", "program": "dft", "known_error": "On molecular and organic crystals with hydrogen in our tests, none with a Hubbard U, it put 14 formation energies 0.1 eV per atom below their measured enthalpies, and made volumes 5% too small, on average. Its competing phases and elements may have used any of our builds. Put on one zero, their energies agreed within 0.13 meV per atom in nine of ten, but about one magnetic run in fifty ended in another state."}, "notes": ["The hull is built from a list of measured and predicted phases of these elements, in the same method. Most of those were relaxed by a learned potential and then loosely by DFT, which in a few left the potential's cell as it was.", "The formation energy leaves out zero-point energy, which matters with so much hydrogen, and in our tests those of compounds rich in N–H bonds lay 0.06 to 0.19 eV per atom below their measured enthalpies.", "The cohesive energy is relative to free atoms, and not to free molecules.", "An organic compound can lie far above the hull and still keep, since its bonds change only over high barriers.", "The groups are judged by their atoms' distances, and leave out bonds to metals.", "A label such as C1 counts that element's sites, in the structure's order.", "The formation energy is relative to graphite, H₂ molecules, O₂ molecules and N₂ molecules.", "Our list of phases has no other structure of this formula, so none was compared.", "In a crystal of molecules, the gap in r²SCAN+rVV10 was typically 35 to 45% narrower than by G₀W₀ in our tests."], "structure": {"cell": {"a": 5.876, "b": 7.514, "c": 8.205, "alpha": 79.47, "beta": 89.37, "gamma": 82.94}, "sites": [["C", "2i", 0.244, 0.0259, 0.3303], ["C", "2i", 0.2581, 0.5369, 0.8147], ["H", "2i", 0.2188, 0.2692, 0.8464], ["H", "2i", 0.2286, 0.3531, 0.0283], ["H", "2i", 0.2561, 0.4524, 0.5917], ["H", "2i", 0.2469, 0.6678, 0.012], ["H", "2i", 0.2891, 0.804, 0.8249], ["H", "2i", 0.2884, 0.6805, 0.5829], ["O", "2i", 0.2443, 1.0009, 0.0585], ["O", "2i", 0.2498, 0.0779, 0.7178], ["O", "2i", 0.2642, 0.7535, 0.246], ["N", "2i", 0.2103, 0.3789, 0.9033], ["N", "2i", 0.2278, 0.2492, 0.4537], ["N", "2i", 0.2284, 0.2064, 0.3041], ["N", "2i", 0.2438, 0.0901, 0.5624], ["N", "2i", 0.2511, 0.9203, 0.2022], ["N", "2i", 0.2546, 0.9461, 0.4895], ["N", "2i", 0.2826, 0.5546, 0.6517], ["N", "2i", 0.2832, 0.6762, 0.8903]], "relaxed_in": "r²SCAN+rVV10", "before_relaxation": {"source": "a measured one from the Crystallography Open Database", "space_group": "P-1", "cell": {"a": 6.061, "b": 7.553, "c": 8.289, "alpha": 79.36, "beta": 89.58, "gamma": 85.92}, "sites": [["C", "2i", 0.2472, 0.0214, 0.3321], ["C", "2i", 0.2535, 0.5315, 0.8132], ["H", "2i", 0.227, 0.274, 0.844], ["H", "2i", 0.232, 0.347, 0.012], ["H", "2i", 0.245, 0.448, 0.595], ["H", "2i", 0.26, 0.656, 0.006], ["H", "2i", 0.264, 0.776, 0.828], ["H", "2i", 0.266, 0.642, 0.6], ["O", "2i", 0.2485, 0.993, 0.062], ["O", "2i", 0.2499, 0.0742, 0.7158], ["O", "2i", 0.258, 0.7498, 0.2475], ["N", "2i", 0.2303, 0.37, 0.9028], ["N", "2i", 0.2393, 0.2435, 0.453], ["N", "2i", 0.2402, 0.1992, 0.3027], ["N", "2i", 0.2469, 0.0863, 0.5591], ["N", "2i", 0.2524, 0.9138, 0.2047], ["N", "2i", 0.2531, 0.9405, 0.4884], ["N", "2i", 0.2657, 0.5506, 0.6519], ["N", "2i", 0.2676, 0.6733, 0.8856]]}}, "values": {"formation_energy_eV_per_atom": -0.158, "energy_above_hull_meV_per_atom": 398, "cohesive_energy_eV_per_atom": 4.18, "band_gap_eV": 2.03, "gap_is_direct": false, "least_direct_gap_eV": 2.1, "density_g_per_cm3": 1.79, "volume_Å3_per_atom": 9.3, "magnetic_order": "none", "covalent_groups_of_non_metals_per_formula_unit": {"CN5O3": 1, "CH6N3": 1}, "dimensions_of_bonding": 0, "is_polar": false, "nearest_neighbours_Å": {"H–N": 1.01, "O–N": 1.22, "N–N": 1.32, "C–N": 1.33}, "neighbours": {"C1": "3 N (2 at 1.33 and 1 at 1.43 Å)", "C2": "3 N at 1.33 Å", "H1": "1 N at 1.02 Å, facing 1 O at 1.92 Å (N–H···O 174°)", "H2": "1 N at 1.01 Å, facing 1 N at 2.33 Å (N–H···N 161°)", "H3": "1 N at 1.01 Å, facing 1 N at 2.08 Å (N–H···N 175°)", "H4 and H5": "1 N at 1.01 to 1.02 Å, facing 1 O at 2.07 to 2.14 Å (N–H···O 153 to 169°)", "H6": "1 N at 1.01 Å, facing 1 N at 1.99 Å (N–H···N 167°)", "O1, O2 and O3": "1 N at 1.22 to 1.26 Å", "N1, N7 and N8": "2 H at 1.01 to 1.02 Å (116 to 118° apart) and 1 C at 1.33 Å", "N2": "2 N at 1.32 and 1.35 Å (106° apart)", "N3 and N6": "1 N at 1.32 Å and 1 C at 1.33 Å (N–N–C 101 to 105°)", "N4": "1 O at 1.26 Å and 2 N at 1.32 and 1.35 Å", "N5": "2 O at 1.22 and 1.23 Å (125° apart) and 1 C at 1.43 Å"}, "lowest_mixture_of_other_formulas": [{"formula": "NH4HCO3", "space_group": "Pccn", "share_of_atoms": 0.395, "formation_energy_eV_per_atom": -0.965, "structure_is_from": "the Materials Project"}, {"formula": "N2", "space_group": "P4_2/mnm", "share_of_atoms": 0.342, "formation_energy_eV_per_atom": -0.047, "structure_is_from": "the Materials Project"}, {"formula": "NH4CH2O2N", "space_group": "Ibam", "share_of_atoms": 0.217, "formation_energy_eV_per_atom": -0.731, "structure_is_from": "the Materials Project"}, {"formula": "C", "share_of_atoms": 0.046}], "energy_above_that_mixture_meV_per_atom": 398}, "measured": ["Measured at 173 K: a = 6.061 Å, b = 7.553 Å, c = 8.289 Å, α = 79.36°, β = 89.58° and γ = 85.92° (Journal of the American Chemical Society, 2010; COD 4103601). The relaxed volume is 5.0% smaller. In the measured cell, the relaxed fractional coordinates put every atom but H within 0.14 Å of its measured place, and every H within 0.34 Å. A measured place of H is often rough, above all where it was found with X-rays, which hardly see H and put it too near the atom that it is bonded to.", "Measured: volume 9.79 Å³/atom (173 K, diffraction)."], "notes_on_the_results": {"notes": ["DFT reaches this structure both by itself and after a learned potential has taken the relaxation's first steps. No distortion of lower symmetry was looked for, except any that an order of spins or orbitals brings, so the crystal may be unstable against one.", "The strongest bonds, judged by their lengths, form separate CH₆N₃ and CN₅O₃ groups, and the shortest contact between those is H–O at 1.92 Å. Between atoms other than H it is O–O at 2.75 Å.", "The relaxed crystal is itself among the listed phases, and the Materials Project or the COD lists a sample in its space group.", "No moments survive from a start with parallel spins.", "The band gap is indirect, from Γ to the zone-boundary point k = (0, 0, 0.5). The least direct gap lies at the zone-boundary point k = (0, 0, 0.5). Here k is in the reciprocal axes of the conventional cell."]}, "run_times": {"relaxation_and_ground_state": ["The learned potential PET-MAD, first guess at the structure, which DFT may not use (38 atoms): 19 s on 4 vCPUs (Intel Xeon).", "r²SCAN+rVV10 single point, 2 runs (38 atoms, 24 k-points, spin-polarised): 9 to 12 s each on 16 vCPUs (AMD EPYC).", "r²SCAN+rVV10 relaxation, 5 runs (38 atoms): from 8 s (30 k-points, 2 steps) to 22 s (24 k-points, 15 steps) on 16 vCPUs (AMD EPYC), summing to 77 s.", "r²SCAN+rVV10 single point with band energies, 3 runs (38 atoms, 30 k-points): from 8 s (bands at 15 k-points) to 18 s (bands at 125 k-points) on 16 vCPUs (AMD EPYC), summing to 37 s.", "Together these used 37 vCPU-minutes."]}}